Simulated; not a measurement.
{"formula": "C18H18N4O4", "space_group": "P-1", "property": "Bader charges", "method": {"name": "r²SCAN+rVV10, with Bader's analysis of the density", "program": "our DFT code", "known_error": "In our tests on over 100 crystals, our DFT code's and VASP's mean charges of an element differed by 0.01 e in the median, and by about 0.3 e at most, in perchlorates, where our DFT code's match a calculation with all the electrons."}, "notes": ["Sites are numbered by element in the order of the structure's list, and are given only where an element's atoms differ by 0.05 e or more.", "A Bader charge is not an oxidation state: in a salt it's usually smaller, and in an alloy it also counts how the atoms share the space.", "Our own script averages the atoms' charges, and gives any maximum of the density on a bond between two like atoms of a non-metal or metalloid to those atoms.", "The remaining notes are on the crystal's structure and ground state.", "In a crystal of molecules, the gap in r²SCAN+rVV10 was typically 35 to 45% narrower than by G₀W₀ in our tests."], "structure": {"cell": {"a": 7.005, "b": 7.006, "c": 9.128, "alpha": 83.27, "beta": 78.32, "gamma": 64.23}, "sites": [["C", "2i", 0.0342, 0.0909, 0.4863], ["C", "2i", 0.1452, 0.7013, 0.5574], ["C", "2i", 0.251, 0.2961, 0.0552], ["C", "2i", 0.3175, 0.7744, 0.9748], ["C", "2i", 0.3343, 0.3028, 0.1785], ["C", "2i", 0.3764, 0.718, 0.6993], ["C", "2i", 0.3868, 0.254, 0.9177], ["C", "2i", 0.3981, 0.7815, 0.0993], ["C", "2i", 0.451, 0.7316, 0.8347], ["H", "2i", 0.0799, 0.1179, 0.587], ["H", "2i", 0.0933, 0.5728, 0.5672], ["H", "2i", 0.0854, 0.3207, 0.0669], ["H", "2i", 0.1766, 0.05, 0.3988], ["H", "2i", 0.151, 0.8013, 0.9854], ["H", "2i", 0.2311, 0.3371, 0.2869], ["H", "2i", 0.2877, 0.6612, 0.4688], ["H", "2i", 0.2968, 0.815, 0.2082], ["H", "2i", 0.4895, 0.707, 0.5945], ["O", "2i", 0.1111, 0.2754, 0.8051], ["O", "2i", 0.4229, 0.2009, 0.6667], ["N", "2i", 0.1955, 0.7155, 0.7011], ["N", "2i", 0.3012, 0.2431, 0.7877]], "relaxed_in": "r²SCAN+rVV10", "starting_structure": "a measured one from the Crystallography Open Database"}, "values": {"mean_charges_e": {"C": 0.15, "H": 0.06, "O": -0.5, "N": -0.44}, "charges_of_unlike_sites_e": {"C1": 0.01, "C2": 0.36, "C3": 0.02, "C4": 0.0, "C5": -0.01, "C6": 0.74, "C7": 0.22, "C8": 0.01, "C9": -0.02, "H1": 0.04, "H2": 0.02, "H3": 0.13, "H4": 0.01, "H5": 0.1, "H6": 0.07, "H7": 0.01, "H8": 0.11, "H9": 0.07, "N1": -1.23, "N2": 0.36}, "mean_basin_volumes_Å3": {"C": 9.5, "H": 6.3, "O": 16.2, "N": 11.1}}, "ground_state": {"method": "r²SCAN+rVV10", "program": "our DFT code", "energy_above_hull_meV_per_atom": 356, "magnetic_order": "none"}, "notes_on_the_results": {"notes": ["The remaining notes are on the crystal's structure and ground state.", "Its volume ends 5% smaller than in the measured structure from which it began. The calculation leaves out thermal and zero-point expansion."]}, "run_times": {"this_property": ["Our DFT code, r²SCAN+rVV10 single point with Bader charges (44 atoms, 100 k-points): 24 s on 16 vCPUs (Intel Xeon)."]}}